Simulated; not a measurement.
{"formula": "YNi5", "space_group": "P6/mmm", "property": "thermal expansion", "method": {"name": "the quasi-harmonic approximation to first order (Grüneisen's relation), by finite displacements in r²SCAN", "program": "The DFT code for the forces and stresses, with our own scripts for the phonons and their sums", "known_error": "In our test of r²SCAN on 24 metals, mostly elements, the mean coefficient near 300 K was typically 10% from the measured one, and nine in ten were within 27%, while along an axis r²SCAN and PBEsol differed by up to 7 × 10⁻⁶/K in seven metals, and by 17 in a layered one."}, "notes": ["The phonons are frozen waves at one special wavevector, in a supercell of 24 atoms, with the crystal pulled and pushed by up to 0.8%.", "The modes and the stiffness are kept as at 0 K, so above 300 K a real crystal's coefficient usually rises further than these do.", "The full quasi-harmonic approximation, which lets the crystal soften as it swells, is no surer than the first order. Here the full approximation takes each frequency as a straight line in the strain. In our test on seven cubic crystals, a fifth to a third of its rise over the first-order value came from that simplification.", "In our test, a finer set of wavevectors typically moved the Grüneisen parameter of a group of modes by under 0.1, but by up to 0.4, and its mean frequency by up to 6%.", "The listed modes are at the volume of 0 K, and their Grüneisen parameters are for pressure from all sides. A single mode's is less sure than a group's, above all at a low frequency.", "In a metal the axes are much less sure than their mean.", "Left out are defects, melting and other changes of phase, and any anharmonicity beyond the modes' shift with strain.", "The spins are held in their order of 0 K at every temperature, so the change of volume as that order is lost, as in Invar, is left out too, as is their heat capacity.", "In our test the first-order coefficient in plain r²SCAN was 15% too low for Ti, and 11% for Cu.", "Heat's excitation of an ion's low-lying d or f levels isn't calculated, so where such levels are unequally filled the axes can be far off.", "In our test of r²SCAN on magnetic metals, the mean coefficient was 1% too high for Fe, 18% too high for Co, 19% too low for Ni (against values from memory), and 2.4 times the measured one for Cr, which is near its Néel point.", "A mean coefficient is over the directions, and at one temperature unless a range is named. The bulk moduli are Reuss's bound. Those at 0 and 300 K are the static lattice's at those temperatures' volumes, so they have only the softening that comes from swelling. The modes are grouped by frequency, and their Grüneisen parameters are weighted by heat capacity. Those, the thermal pressures and any compliances are at the volume of 0 K with zero-point motion, and the mean coefficient is the thermal pressure over three times the modulus there.", "Wavevectors q are in the reciprocal axes of the conventional cell.", "The remaining notes are on the crystal's structure and ground state.", "r²SCAN can give a metal moments that are too large, or that the real one lacks, and can choose the wrong order."], "values": {"mean_linear_expansion_at_300_K_1e-6_per_K": 10.7, "expansion_by_axis_at_300_K_1e-6_per_K": {"a": 12.3, "b": 12.3, "c": 7.4}, "thermal_pressure_by_axis_at_300_K_MPa_per_K": {"a": 5.2, "b": 5.2, "c": 4.8}, "compliances_at_0_K_per_TPa": {"S11 + S12": 3.29, "S13": -1.03, "S33": 3.83}, "mean_linear_expansion_by_temperature_1e-6_per_K": {"100 K": 6.3, "200 K": 9.7, "300 K": 10.7, "400 K": 11.1, "500 K": 11.3, "700 K": 11.6, "1000 K": 11.8, "1300 K": 12.0}, "mean_linear_expansion_from_300_to_1000_K_1e-6_per_K": 11.4, "fully_quasi_harmonic_expansion_at_300_K_1e-6_per_K": 11.3, "electrons_part_of_expansion_1e-6_per_K": 0.2, "mean_gruneisen_parameter_at_300_K": 1.72, "mean_frequency_by_third_of_the_modes_cm-1": {"lowest": 114, "middle": 179, "highest": 263}, "gruneisen_parameter_by_third_of_the_modes": {"lowest": 1.5, "middle": 1.7, "highest": 2.1}, "part_of_mean_expansion_by_third_of_the_modes_1e-6_per_K": {"lowest": 3.2, "middle": 3.4, "highest": 3.9}, "thermal_pressure_at_300_K_MPa_per_K": 5.1, "zero_point_swelling_percent_of_volume": 0.47, "volume_at_300_K_Å3_per_atom": 13.39, "density_at_300_K_g_per_cm3": 7.9, "static_bulk_modulus_GPa": 162, "bulk_modulus_at_0_K_GPa": 160, "bulk_modulus_at_300_K_GPa": 156, "heat_capacity_at_constant_pressure_at_300_K_J_per_K_mol_atoms": 24.1, "specific_heat_at_300_K_J_per_g_K": 0.379, "electrons_part_of_heat_capacity_J_per_K_mol_atoms": 0.5, "calculated_wavevectors": [{"at": "q = (1/2, 0, 1/4)", "modes_as_cm-1_and_gruneisen_parameter": [[84, 2.3], [99, 1.3], [107, 0.6], [118, 1.4], [126, 1.6], [147, 1.8], [150, 1.4], [163, 1.2], [168, 1.9], [178, 1.85], [203, 1.85], [210, 1.89], [231, 1.92], [241, 2.05], [248, 2.09], [253, 2.07], [294, 2.07], [309, 2.21]]}]}, "measured": ["Measured: density 7.76 g/cm³ (CaCu5 type, X-ray density from lattice constants).", "Measured: volume 13.58 Å³/atom (diffraction).", "Measured: volume 13.65 Å³/atom (diffraction)."], "structure": {"cell": {"a": 4.842, "c": 3.913}, "sites": [["Y", "1a", 0, 0, 0], ["Ni", "2c", "1/3", "2/3", 0], ["Ni", "3g", 0.5, 0, 0.5]], "relaxed_in": "r²SCAN", "starting_structure": "a measured one from the Crystallography Open Database"}, "ground_state": {"method": "r²SCAN", "program": "dft", "energy_above_hull_meV_per_atom": 0, "magnetic_order": "ferromagnetic"}, "notes_on_the_results": {"notes": ["The wavevectors were chosen by the learned potential PET-OMat, which gives 10.9 × 10⁻⁶/K for the mean coefficient at 300 K, on a structure that the potential relaxed and DFT didn't. In our tests such a set typically missed a denser one's mean coefficient by 1%, and one time in ten by 4%, and an axis by three times as much.", "No mode at these wavevectors has a negative Grüneisen parameter.", "In DFT the crystal has no imaginary mode at the wavevectors that were calculated for these numbers, near the volume that zero-point motion gives it. The electrons are smeared by 0.25 eV, which can hide an instability that comes from states near the Fermi level. The crystal is stable throughout the zone in the learned potential PET-OMat, on a structure that the potential relaxed and DFT didn't.", "A separate calculation of its harmonic spectrum, by frozen waves, found no imaginary mode at its own wavevectors."]}, "run_times": {"this_property": ["The learned potential PET-OMat, relaxation, and quasi-harmonic phonons in supercells (6-atom unit cell): 67 s on 4 vCPUs (AMD EPYC).", "r²SCAN single point, 10 runs (6 atoms, 1,300 k-points, spin-polarised): 17 to 31 s each on 4 vCPUs, summing to 4.0 min.", "r²SCAN single point, 12 runs (24 atoms, 96 k-points, spin-polarised): 54 s to 2.8 min each on 16 vCPUs, summing to 20 min.", "Together these used 5.7 vCPU-hours."]}}